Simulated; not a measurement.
{"formula": "Na2PtSe2", "space_group": "Cmc2_1", "property": "point defect", "of": {"defect": "interstitial Se"}, "method": {"name": "HSE06 supercell at one k-point, with the atoms held where r²SCAN left them after a search in PBEsol, and corrected for its size", "program": "VASP 6.6.1, with our DFT code for the band gap and the permittivities, and pydefect 0.10.1 for the correction"}, "notes": ["Charges from 0 to −2 were calculated, in a supercell of 50 atoms whose images lie 10.7 Å apart. There, at one mean-value k-point, away from Γ, VASP relaxed nine defect structures with PBEsol, and then, with r²SCAN, the best at each charge that the defect held. A relaxation stops, often at its first step in the second functional, once it is predicted to gain under 4 meV more in the first or 8 meV in the second, and that gain is counted. One that runs out of steps may have up to 50 meV left. The size correction (after Kumagai and Oba) uses a static permittivity of 7.9 to 16.2 by axis.", "Only its likeliest places were calculated, so a lower one may have been missed. Only the nearest neighbours are listed, so longer bonds may be left out.", "The remaining notes are on the crystal's structure and ground state.", "The gap in r²SCAN is typically 20 to 30% too narrow, by our tests."], "structure": {"cell": {"a": 3.709, "b": 10.748, "c": 11.309}, "sites": [["Na", "4a", 0, 0.0618, 0], ["Na", "4a", 0, 0.3253, 0.2287], ["Pt", "4a", 0, 0.3632, 0.882], ["Se", "4a", 0, 0.0511, 0.2611], ["Se", "4a", 0, 0.2225, 0.503]], "relaxed_in": "r²SCAN", "starting_structure": "a calculated one from the Materials Project"}, "values": {"host_band_gap_eV": 1.83, "stable_charges": [0], "further_charges_may_be_stable": true, "transition_levels": []}, "ground_state": {"method": "r²SCAN", "program": "our DFT code", "energy_above_hull_meV_per_atom": 0, "magnetic_order": "none"}, "notes_on_the_results": {"notes": ["VASP then ran HSE06 on one of the defect's structures and on the perfect cell, with the atoms held. Those are the states that were stable in r²SCAN or might become so, and the hybrid hasn't tested any other charge. The valence-band top is the perfect cell's highest level, moved by r²SCAN's step from its k-point to the true top, and the gap of 1.8 eV is HSE06's by our DFT code. These values leave out spin–orbit coupling, which narrows the ground state's gap by 0.02 eV.", "The defect is neutral at every Fermi level, with no level found in the gap. No positive state was found to be stable in the gap. No negative state was found to be stable in the gap.", "Counting from the valence-band top, the study from r²SCAN's energies, in the same gap, has no level in the gap.", "At a charge of 0, it has 2 Se at 2.50 to 2.70 Å and 3 Na at 2.72 Å, and one Se atom has moved 0.7 Å away from it.", "No run was made at a positive charge, since the search stops where PBEsol shows no level of the defect's own for more holes, so such a state isn't ruled out.", "The remaining notes are on the crystal's structure and ground state.", "An estimate puts this formula's other structure higher. It rests on a stored DFT result in our DFT code's r²SCAN+rVV10, shifted by a fit to the scale of our DFT code's r²SCAN. Only the shift depends on a structure that a learned potential relaxed."], "on_the_method": {"known_error": "This sort of defect wasn't checked systematically, but donors' levels deeper than 0.1 eV were 0.3 eV from measured ones on average, and anion vacancies' 0.5 eV."}}, "run_times": {"this_property": ["Our DFT code, r²SCAN single point (10 atoms, 48 k-points): 9 s on 4 vCPUs (AMD EPYC).", "Our DFT code, HSE06 single point with band energies (10 atoms, 96 k-points, bands at 4 k-points): 2.0 min on 16 vCPUs (AMD EPYC).", "Our DFT code, r²SCAN single point with band energies (10 atoms, 96 k-points, bands at 4 k-points): 14 s on 4 vCPUs (AMD EPYC).", "Our DFT code, r²SCAN DFPT Γ-point phonons, permittivity and Born charges with their ground state (10 atoms, 80 k-points, further k-points of its own for the field's response): 51 s on 16 vCPUs (AMD EPYC).", "pydefect, finite-size charge corrections, 5 runs: 2 s each on 4 vCPUs (Intel Xeon), summing to 10 s.", "Its runs, timed or not, include those on the perfect crystal, and the semilocal search for the defect's structures."]}}